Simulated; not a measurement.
{"formula": "LuPdAs", "space_group": "P-62m", "property": "electric field gradients and quadrupole couplings", "method": {"name": "r²SCAN", "program": "dft", "known_error": "In our tests on 74 crystals, 83 quadrupole couplings of various elements lay typically 10% from the measured ones, and within 25% four times in five, though small ones can be far off."}, "notes": ["The gradients are for atoms at rest. Vzz is the tensor's principal value of largest size. A coupling is the size of eQVzz/h, for the isotope's tabulated quadrupole moment Q (Stone, IAEA, INDC(NDS)-0833, 2021). A site's number counts its element's sites in the structure's order.", "Spin–orbit coupling is left out, which can move the gradients at and beside Lu. In our tests it moved some heavy elements' by next to nothing, and Bi's in Bi₂Se₃ by over half."], "caution": "Some of these results are doubtful; see the notes after them.", "values": {"sites": {"Lu": {"Vzz_1e21_V_per_m2": 4.61, "asymmetry": 0.77, "isotope": "175Lu", "quadrupole_coupling_size_MHz": 389, "highest_NQR_line_MHz": 78.1}, "Pd": {"Vzz_1e21_V_per_m2": null}, "As1": {"Vzz_1e21_V_per_m2": 8.2, "asymmetry": 0.0, "Vzz_axis": "along c", "isotope": "75As", "quadrupole_coupling_size_MHz": 61.7, "highest_NQR_line_MHz": 30.8}, "As2": {"Vzz_1e21_V_per_m2": -8.58, "asymmetry": 0.0, "Vzz_axis": "along c", "isotope": "75As", "quadrupole_coupling_size_MHz": 64.5, "highest_NQR_line_MHz": 32.3}}}, "structure": {"cell": {"a": 6.979, "c": 3.921}, "sites": [["Lu", "3f", 0.4028, 0, 0], ["Pd", "3g", 0.7333, 0, 0.5], ["As", "1a", 0, 0, 0], ["As", "2d", "1/3", "2/3", 0.5]], "relaxed_in": "r²SCAN", "starting_structure": "a calculated one from the Open Quantum Materials Database"}, "ground_state": {"method": "r²SCAN", "program": "dft", "energy_above_hull_meV_per_atom": 27, "magnetic_order": "none"}, "notes_on_the_results": {"notes": ["In 10²¹ V/m², Vzz comes out as −2.96 (asymmetry 0.45) at Pd. That isn't given as a value, since it's what is left of large parts that cancel, on which our codes have disagreed.", "By Löwdin's projections, As1's p orbital along the axis of Vzz holds 1.24 electrons, and the two across it 1.31 each on average; As2's p orbital along the axis of Vzz holds 1.34 electrons, and the two across it 1.27 each on average. These counts move charge from anions to cations, so they compare only between sites with like neighbours, and to about 0.03 electron. In our tests an imbalance of under 0.2 electron followed the gradient poorly.", "At Lu, a coarser mesh of k-points may change the gradient by up to a quarter, or by 0.04 × 10²¹ V/m² where it is small.", "The remaining notes are on the crystal's structure and ground state.", "Another structure of this formula, one built by analogy with a form of TmPdAs, in space group Pnma, lies 12 meV per atom below the crystal."]}, "run_times": {"this_property": ["r²SCAN single point with electric field gradients (9 atoms, 3,024 k-points): 39 s on 16 vCPUs (AMD EPYC).", "r²SCAN single point with electric field gradients (9 atoms, 1,296 k-points): 62 s on 4 vCPUs (AMD EPYC).", "r²SCAN single point (9 atoms, 637 k-points): 44 s on 4 vCPUs (AMD EPYC).", "Together these used 17 vCPU-minutes."]}}